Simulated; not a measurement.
{"formula": "MnAuAl", "space_group": "P4/mmm", "property": "Bader charges", "method": {"name": "r²SCAN, with Bader's analysis of the density", "program": "our DFT code", "known_error": "In our tests on over 100 crystals, our DFT code's and VASP's mean charges of an element differed by 0.01 e in the median, and by about 0.3 e at most, in perchlorates, where our DFT code's match a calculation with all the electrons."}, "notes": ["Sites are numbered by element in the order of the structure's list, and are given only where an element's atoms differ by 0.05 e or more.", "A Bader charge is not an oxidation state: in a salt it's usually smaller, and in an alloy it also counts how the atoms share the space.", "Our own script averages the atoms' charges, and gives any maximum of the density on a bond between two like atoms of a non-metal or metalloid to those atoms.", "Electrons between the atoms, as in an electride, count as an atom's unless the density has a maximum there.", "The values leave out spin–orbit coupling.", "The remaining notes are on the crystal's structure and ground state.", "r²SCAN can give a metal moments that are too large, or that the real one lacks, and can choose the wrong order.", "r²SCAN's large moments on Mn made several metals' volumes over 5% too large in our tests."], "caution": "The crystal's structure or ground state is in some doubt; see the notes after the results.", "structure": {"cell": {"a": 2.98, "c": 10.411}, "sites": [["Mn", "1a", 0, 0, 0], ["Mn", "1d", 0.5, 0.5, 0.5], ["Au", "2g", 0, 0, 0.3184], ["Al", "2h", 0.5, 0.5, 0.1533]], "relaxed_in": "r²SCAN", "starting_structure": "a calculated one from the Open Quantum Materials Database"}, "values": {"mean_charges_e": {"Mn": 0.19, "Au": -1.35, "Al": 1.16}, "charges_of_unlike_sites_e": {"Mn1": -0.56, "Mn2": 0.93}, "mean_basin_volumes_Å3": {"Mn": 13.9, "Au": 22.7, "Al": 9.6}}, "ground_state": {"method": "r²SCAN", "program": "our DFT code", "energy_above_hull_meV_per_atom": 99, "magnetic_order": "ferromagnetic", "kind_of_order_is_decided_in_this_method": false}, "notes_on_the_results": {"notes": ["The remaining notes are on the crystal's structure and ground state.", "The magnetic order is undecided, since the lowest states are too close to rank with confidence."]}, "run_times": {"this_property": ["Our DFT code, r²SCAN single point with Bader charges (6 atoms, 1,152 k-points, spin-polarised): 1.8 min on 4 vCPUs (Intel Xeon)."]}}